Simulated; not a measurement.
{"formula": "RbYVCl6", "space_group": "P-31c", "property": "band gap", "method": {"name": "HSE06, without phonons or spin–orbit coupling", "program": "dft", "known_error": "In our tests on 44 magnetic insulators of 3d metals, HSE06 missed the measured gap, mostly an edge of absorption, by 0.7 eV on average, and was usually too wide."}, "notes": ["The least direct gap is taken within one spin.", "Excitations within a partly filled d shell can absorb light far below this gap.", "The remaining notes are on the crystal's structure and ground state.", "r²SCAN+U+rVV10 can choose the wrong magnetic order, or give one to a crystal that really has none."], "caution": "The crystal's structure or ground state is in some doubt; see the notes after the results.", "structure": {"cell": {"a": 6.624, "c": 14.452}, "sites": [["Rb", "2b", 0, 0, 0], ["Y", "2c", "1/3", "2/3", 0.25], ["V", "2d", "2/3", "1/3", 0.25], ["Cl", "12i", 0.0155, 0.3728, 0.6484]], "relaxed_in": "r²SCAN+U+rVV10 (U = 1 eV on V)", "starting_structure": "a calculated one from the Alexandria database"}, "values": {"band_gap_eV": 4.17, "gap_type": "between opposite spins", "valence_top_at": "M", "conduction_bottom_at": "M", "least_direct_gap_eV": 4.32, "least_direct_gap_at": "M", "sizes_of_the_largest_moments_within_atomic_spheres_μB": {"V": 2.51}}, "ground_state": {"method": "r²SCAN+U+rVV10", "program": "dft", "energy_above_hull_meV_per_atom": 37, "band_gap_eV": 3.3, "magnetic_order": "ferromagnetic", "kind_of_order_is_decided_in_this_method": false}, "notes_on_the_results": {"notes": ["The valence top is in the majority spin, and the conduction bottom in the other.", "The remaining notes are on the crystal's structure and ground state.", "The magnetic order is undecided, since the lowest states are too close to rank with confidence."]}, "run_times": {"this_property": ["HSE06 single point with band energies (18 atoms, 12 k-points, bands at 3 k-points, spin-polarised): 43 s on 16 vCPUs (Intel Xeon)."]}}